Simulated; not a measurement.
{"formula": "Sr2Cr3As2O2", "space_group": "I4/mmm", "property": "altermagnetism and spin splitting", "method": {"name": "r²SCAN", "program": "dft", "known_error": "Its classing of a given order agreed with a second analysis for all 137 antiferromagnets in our tests, so it is as sure as the calculated order and structure."}, "notes": ["These values belong to the calculated collinear order, which may well not be the real one, and another order would have others.", "The remaining notes are on the crystal's structure and ground state.", "r²SCAN can give a metal moments that are too large, or that the real one lacks, and can choose the wrong order.", "r²SCAN's large moments on Cr made several metals' volumes over 5% too large in our tests."], "values": {"is_altermagnet": false, "largest_spin_moment_within_a_sphere_μB": 3.13}, "measured": ["Measured: ordered moment 3.1 μB (for Cr, 4 K, neutron powder diffraction).", "Measured: ordered moment 2.19 μB (for Cr, 4 K, neutron powder diffraction).", "Measured: ordered moment 3.34 μB (for Cr, neutron powder diffraction)."], "structure": {"cell": {"a": 4.043, "c": 18.725}, "sites": [["Sr", "4e", 0, 0, 0.4118], ["Cr", "2a", 0, 0, 0], ["Cr", "4d", 0, 0.5, 0.25], ["As", "4e", 0, 0, 0.1678], ["O", "4c", 0, 0.5, 0]], "relaxed_in": "r²SCAN", "starting_structure": "a calculated one from the Open Quantum Materials Database"}, "ground_state": {"method": "r²SCAN", "program": "dft", "energy_above_hull_meV_per_atom": 0, "magnetic_order": "antiferromagnetic"}, "notes_on_the_results": {"notes": ["In the calculated order, spins are opposed in all of the Cr2–Cr2 pairs at 2.86 Å and in none of the Cr1–Cr1 pairs at 4.04 Å. An element's sites are numbered as they come in the structure. The real crystal's pattern can be another.", "It isn't an altermagnet, since a translation takes one spin's atoms to the other's, which makes the two spins' bands the same at every k-point. None of the orders that were searched is one."]}}